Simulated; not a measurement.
{"step": "HCO* → CH* + O*", "face": "NbSi₂(10-12)", "about": "Part of a network of reactions for the thermal atomic layer deposition of NbSi2 on itself. The slab was cut from the crystal at rev-vdW-DF2's lattice (a = 4.810, c = 6.607 Å), and is 7.6 Å thick, with its lowest 52% of atoms held and Si outermost. In rev-vdW-DF2 it had the lowest surface energy, by only 1 to 3%, of 24 endings of 6 low-index faces that aren't polar, each in its smallest cell, at chemical potentials midway between those of the film's equilibria with its two neighbouring solids. In rev-vdW-DF2's tests of this slab with Cl, CO and an adatom, a finer k-mesh than the energies' moved an energy of adsorption by up to 0.006 eV (0.5%), a wider cell (where the site was the same) by 0.01 eV (1.0%), and more held layers by 0.03 eV (2.5%), where the percentages are of those energies' mean size.", "method": "Plane-wave PAW DFT in our DFT code. rev-vdW-DF2 made the structures and vibrations, from starts that learned potentials proposed, and r²SCAN+rVV10, optB88-vdW and RPBE are single points on those structures. optB88-vdW is close kin to rev-vdW-DF2, so their agreement shows little, and RPBE has no dispersion, so it binds large fragments too weakly. A star marks what is adsorbed. Each fragment is alone in its cell on a clean face, where a film that grows is crowded and rough. Energies are electronic, with no zero-point energy unless they say so. The slab is Nb27Si60, with its lowest 45 atoms held, in a cell of 1.53 nm² by 22.5 Å, with a dipole correction. Its k-mesh is 2×2 shifted for structures and 3×3 shifted for energies, which are extrapolated from a Gaussian smearing of 0.2 eV. Each energy had a search for lower electronic states. rev-vdW-DF2's also tested for a magnet, and the other methods have spin only where it found one. Wavenumbers are with the slab held still, so by the reduced mass the stretch of a bond to one of its atoms is too low, by up to about half where that atom is much the lighter. Reactants and products are each at their lowest found, and apart, from runs that aren't among those timed here. Atoms count as bonded within 1.22 times the sum of their covalent radii plus 0.1 Å, and hollows of different stacking aren't told apart.", "search": "The learned potential PET-MAD began 18 scans and 40 guesses with the bonds half made, and refined the lowest, which it also tried at 24 other places. Another learned potential climbed from 32 copies of the lowest tops. DFT tried 1 of the lowest paths, and a lower one may exist. Moves between sites and conformers are taken to be faster than the step. One calculator jumped between all these structures, which is the likely cause of any warning on its trajectory's energy.", "known_errors": ["Against 15 barriers of small molecules on Ru, Rh, Ir and NiAl, derived from measurements (three are those of functionals that match molecular beams, one of them RPBE), the mean absolute error was 0.41 eV (46% of the mean size) in rev-vdW-DF2, 0.50 (55%) in r²SCAN+rVV10, 0.35 (39%) in optB88-vdW and 0.16 (18%) in RPBE. On average rev-vdW-DF2 put the 7 from the gas 0.56 eV (77%) too low, the 5 splittings on the surface 0.29 eV (31%) too low and the 3 recombinations 0.28 eV (22%) too high. In rev-vdW-DF2, 29 differences between them of over 0.2 eV (0.87 on average) were 58% off, and 86% had the right sign. So rev-vdW-DF2 missed our pass mark (0.2 eV and 25%, with differences under 50% off and 85% right in sign). RPBE met it. Trends between faces are barely tested. No measured case had a halogen, a precursor or a large ligand, or was on Mo or a silicide.", "A random 162 steps were searched again on PET-MAD alone, about three times as hard and from another seed. In rev-vdW-DF2 its top was over 0.1 eV lower (about 14% of a typical barrier) in 24, and that much higher in 11. Only 10 of the lower ones were converged saddles that lead to the products, and those were at most 0.5 eV lower.", "As a test of the program alone, VASP made r²SCAN+rVV10 single points on the same structures for 1099 steps of smaller fragments without spin. Its barriers differed from our DFT code's by a mean 0.004 eV (0.6% of their mean size), and by at most 0.03."], "outcome": "The top is a saddle that was converged on DFT's forces, with a negative curvature along its mode. DFT relaxations from its two sides gave the structures before and after it. Those could stop at 0.05 eV/Å, so either may be a shelf and no true minimum.", "top_above_the_reactants_eV": {"rev-vdW-DF2": 0.34, "r²SCAN+rVV10": 0.34, "optB88-vdW": 0.27, "RPBE": 0.34, "range": "0.07 eV, 22% of their mean size (0.07 eV without RPBE)"}, "reaction_energy_eV": {"rev-vdW-DF2": -1.84, "r²SCAN+rVV10": -1.97, "optB88-vdW": -1.96, "RPBE": -1.78, "range": "0.19 eV, 10% of their mean size (0.13 eV without RPBE)", "signs": "agree"}, "rates": {"about": "By transition-state theory, at kT/h over the highest in free energy of the top and the two sides, with no tunnelling, diffusion or count of equivalent paths. Where two fragments meet, a constant is per site, and is to be multiplied by both coverages. The adsorbate's atoms vibrate harmonically on a rigid slab, with imaginary modes and those under 50 cm⁻¹ raised to that, which understates the entropy of what is loosely bound.", "°C": [200, 300, 400], "forward": {"rev-vdW-DF2_zero_point_change_to_the_top_eV": -0.05, "rev-vdW-DF2_prefactor_over_the_top_at_300_°C_per_s": "9.6e+12", "log10_rate_constant_per_s": {"rev-vdW-DF2": [9.8, 10.4, 10.8], "r²SCAN+rVV10": [9.8, 10.4, 10.8], "optB88-vdW": [10.5, 11.0, 11.4], "RPBE": [9.8, 10.4, 10.9], "range": [0.7, 0.6, 0.6], "range_without_RPBE": [0.7, 0.6, 0.6]}}, "backward": {"rev-vdW-DF2_zero_point_change_to_the_top_eV": -0.03, "rev-vdW-DF2_prefactor_over_the_top_at_300_°C_per_s": "8.9e+12", "log10_rate_constant_per_s": {"rev-vdW-DF2": [-10.0, -6.0, -3.1], "r²SCAN+rVV10": [-11.5, -7.2, -4.2], "optB88-vdW": [-10.5, -6.4, -3.5], "RPBE": [-9.4, -5.5, -2.7], "range": [2.1, 1.7, 1.5], "range_without_RPBE": [1.5, 1.2, 1.1]}}}, "in_rev-vdW-DF2": {"apart": {"HCO*": "C to 1 Nb and 1 Si; O to 1 Nb and 1 Si", "CH*": "C to 1 Nb and 2 Si", "O*": "O to 2 Nb and 1 Si"}, "along_the_path": {"before": {"eV_against_the_top_on_the_structures_mesh": -0.26, "parting_C1–O3_Å": 1.49, "bonded": "C to 1 Nb and 1 Si; O to 1 Nb and 1 Si"}, "top": {"eV_against_the_top_on_the_structures_mesh": 0.0, "parting_C1–O3_Å": 1.92, "bonded": "C to 1 Nb and 1 Si; O to 1 Nb and 1 Si"}, "after": {"eV_against_the_top_on_the_structures_mesh": -1.47, "parting_C1–O3_Å": 4.18, "bonded": "C to 1 Nb and 2 Si; O to 1 Nb and 2 Si"}}, "at_the_top": {"bonds_to_the_slab_Å": {"C1–Si(s)": [1.86], "C1–Nb(s)": [2.2], "O3–Si(s)": [1.69], "O3–Nb(s)": [2.23]}, "own_bonds_Å": {"C1–H2": 1.09}, "bader_charge_e": -2.15, "bader_charges_e": {"C1": -0.95, "H2": 0.09, "O3": -1.28}, "work_function_eV": {"clean": 4.98, "with_it": 4.88}, "d_band_centre_of_the_bonded_atoms_when_clean_eV": 0.6, "largest_move_of_a_slab_atom_Å": 0.44, "wavenumbers_cm-1": "426i 251 329 433 544 600 713 902 3057", "structure_Å": "C1 0.00 0.00 0.48; H2 -0.19 -0.15 1.55; O3 -1.69 0.86 0.17; Nb(s) 0.36 -1.48 -1.11; Si(s) 1.26 1.10 -0.33; Nb(s) -2.55 -0.32 -1.52; Si(s) -1.56 2.33 -0.66"}}, "notes_on_the_results": {"doubts": ["O* moves an atom of the slab by 0.78 Å, so it doesn't simply lie on the face as that was cut."]}, "run_times": ["a search for a fragment's poses with the learned potential PET-MAD (90 atoms): 200 s on 16 vCPUs (Intel Xeon).", "a search for a step's saddles with the learned potential PET-MAD (90 atoms): 791 s on 16 vCPUs (AMD EPYC).", "rev-vdW-DF2 search for a saddle and its ends in our DFT code, with the learned potential PET-MAD choosing the steps (90 atoms): 513 s on 16 vCPUs (AMD EPYC).", "rev-vdW-DF2 relaxation of a slab in our DFT code (87 atoms): 33 s on 16 vCPUs (AMD EPYC).", "rev-vdW-DF2 single point on a slab in our DFT code, with a search for lower electronic states, 3 runs (87 to 90 atoms): 16 to 932 s each on 16 vCPUs (AMD EPYC, Intel Xeon).", "r²SCAN+rVV10 single point on a slab in our DFT code, with a search for lower electronic states, 2 runs (87 to 90 atoms): 126 to 289 s each on 16 vCPUs (AMD EPYC).", "optB88-vdW single point on a slab in our DFT code, with a search for lower electronic states, 2 runs (87 to 90 atoms): 36 to 44 s each on 16 vCPUs (AMD EPYC).", "RPBE single point on a slab in our DFT code, with a search for lower electronic states, 2 runs (87 to 90 atoms): 31 to 39 s each on 16 vCPUs (AMD EPYC).", "searches for saddles and their ends with a learned potential, and not DFT (90 atoms): 14 s on one shared H100.", "rev-vdW-DF2 force constants of an adsorbate by finite differences in our DFT code (90 atoms): 816 s on 16 vCPUs (Intel Xeon)."]}